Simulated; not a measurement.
{"formula": "SrMg2Ni9", "space_group": "R-3m", "property": "Bader charges", "method": {"name": "r²SCAN, with Bader's analysis of the density", "program": "our DFT code", "known_error": "In our tests on over 100 crystals, our DFT code's and VASP's mean charges of an element differed by 0.01 e in the median, and by about 0.3 e at most, in perchlorates, where our DFT code's match a calculation with all the electrons."}, "notes": ["Sites are numbered by element in the order of the structure's list, and are given only where an element's atoms differ by 0.05 e or more.", "A Bader charge is not an oxidation state: in a salt it's usually smaller, and in an alloy it also counts how the atoms share the space.", "Our own script averages the atoms' charges, and gives any maximum of the density on a bond between two like atoms of a non-metal or metalloid to those atoms.", "Electrons between the atoms, as in an electride, count as an atom's unless the density has a maximum there.", "The remaining notes are on the crystal's structure and ground state.", "r²SCAN can give a metal moments that are too large, or that the real one lacks, and can choose the wrong order."], "values": {"mean_charges_e": {"Sr": 1.25, "Mg": 1.59, "Ni": -0.49}, "charges_of_unlike_sites_e": {"Ni1": -0.7, "Ni2": -0.21, "Ni3": -0.55}, "mean_basin_volumes_Å3": {"Sr": 15.3, "Mg": 5.9, "Ni": 14.9}}, "structure": {"cell": {"a": 4.884, "c": 23.397}, "sites": [["Sr", "3a", 0, 0, 0], ["Mg", "6c", 0, 0, 0.1444], ["Ni", "3b", 0, 0, 0.5], ["Ni", "6c", 0, 0, 0.3337], ["Ni", "18h", 0.1651, 0.8349, 0.2483]], "relaxed_in": "r²SCAN", "starting_structure": "a calculated one, made by putting other elements into a structure from the Materials Project or the Crystallography Open Database and relaxing it with the learned potential PET-OMat"}, "ground_state": {"method": "r²SCAN", "program": "our DFT code", "energy_above_hull_meV_per_atom": 33, "magnetic_order": "ferromagnetic"}, "run_times": {"this_property": ["Our DFT code, r²SCAN single point with Bader charges (12 atoms, 784 k-points, spin-polarised): 40 s on 16 vCPUs (AMD EPYC)."]}}